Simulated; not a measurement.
{"series": "As on N's site in β-Si3N4, at each charge, as a scatterer of heat", "what_changes": "the charge", "about": "These values are gathered from the members' own records, and the series may have further members that aren't given here. A pair of members is compared in the methods that have both. The methods disagree on it if two put it in opposite orders, each by more than any stated margin, and it's otherwise too close to tell if one is within that margin. Signs are counted likewise. A percentage is null where the mean size is within the margin. Agreement between methods doesn't show that they're right.", "quantities": [{"quantity": "the thermal resistivity that 1e20 defects per cm³ add at 300 K, in m K/kW", "methods_and_checks": ["Each value is from VASP's force constants in that method, our T-matrix for one defect, and phono3py's Boltzmann equation, with our own sum over the three lowest branches. HSE06 and PBEsol take part of their force constants from r²SCAN, so the three aren't independent. Scattering by free carriers is left out, and for dopants that give them the measured added resistivity is typically four times r²SCAN's. For other impurities r²SCAN's is typically off by a factor of 1.6, either way. Both missed our pass mark of 1.5. Defects nearly always lower the conductivity, so the tally of signs says little here."], "members": [{"member": "a charge of +2", "note": "It's at 6h (0.3303, 0.299, 0.25). In r²SCAN the guest has moved 1.2 Å off the site of the N that it replaces, so it isn't a plain substitution, and is more like an interstitial beside a vacancy. Our conductivity of pure β-Si3N4 is 1.5 to 2 times the measured one.", "r²SCAN": 12.1}, {"member": "a charge of 0", "note": "It's at 6h (0.3303, 0.299, 0.25). In r²SCAN the guest has moved 0.9 Å off the site of the N that it replaces, so it isn't a plain substitution. Our conductivity of pure β-Si3N4 is 1.5 to 2 times the measured one.", "r²SCAN": 7.95, "HSE06": 7.99, "PBEsol": 9.51}, {"member": "a charge of −2", "note": "It's at 6h (0.3303, 0.299, 0.25). In r²SCAN the guest has moved 1.0 Å off the site of the N that it replaces, so it isn't a plain substitution. Our conductivity of pure β-Si3N4 is 1.5 to 2 times the measured one.", "r²SCAN": 10.0, "HSE06": 10.1, "PBEsol": 11.9}], "agreement": {"all methods": {"on_each_member's_sign": {"agree": 2, "disagree": 0}, "on_each_pair's_order": {"agree": 1, "disagree": 0}}, "HSE06 against r²SCAN": {"on_each_member's_sign": {"agree": 2, "disagree": 0}, "on_each_pair's_order": {"agree": 1, "disagree": 0}, "mean_difference": 0.07, "mean_absolute_difference_as_percent_of_the_mean_size": 0.8, "mean_absolute_difference_in_changes_between_members_as_percent_of_their_mean_size": 2.9}, "PBEsol against r²SCAN": {"on_each_member's_sign": {"agree": 2, "disagree": 0}, "on_each_pair's_order": {"agree": 1, "disagree": 0}, "mean_difference": 1.73, "mean_absolute_difference_as_percent_of_the_mean_size": 19.3, "mean_absolute_difference_in_changes_between_members_as_percent_of_their_mean_size": 16.6}}}, {"quantity": "the fall in the conductivity, as a mean over directions, at 300 K with 1e20 defects per cm³, in per cent", "methods_and_checks": ["Each value is from VASP's force constants in that method, our T-matrix for one defect, and phono3py's Boltzmann equation, with our own sum over the three lowest branches. HSE06 and PBEsol take part of their force constants from r²SCAN, so the three aren't independent. Scattering by free carriers is left out, and for dopants that give them the measured added resistivity is typically four times r²SCAN's. For other impurities r²SCAN's is typically off by a factor of 1.6, either way. Both missed our pass mark of 1.5. Defects nearly always lower the conductivity, so the tally of signs says little here."], "members": [{"member": "a charge of +2", "note": "It's at 6h (0.3303, 0.299, 0.25). In r²SCAN the guest has moved 1.2 Å off the site of the N that it replaces, so it isn't a plain substitution, and is more like an interstitial beside a vacancy. Our conductivity of pure β-Si3N4 is 1.5 to 2 times the measured one.", "r²SCAN": 71.5}, {"member": "a charge of 0", "note": "It's at 6h (0.3303, 0.299, 0.25). In r²SCAN the guest has moved 0.9 Å off the site of the N that it replaces, so it isn't a plain substitution. Our conductivity of pure β-Si3N4 is 1.5 to 2 times the measured one.", "r²SCAN": 62.3, "HSE06": 62.4, "PBEsol": 61.0}, {"member": "a charge of −2", "note": "It's at 6h (0.3303, 0.299, 0.25). In r²SCAN the guest has moved 1.0 Å off the site of the N that it replaces, so it isn't a plain substitution. Our conductivity of pure β-Si3N4 is 1.5 to 2 times the measured one.", "r²SCAN": 67.6, "HSE06": 67.6, "PBEsol": 66.2}], "agreement": {"margin": 1.0, "all methods": {"on_each_member's_sign": {"agree": 2, "disagree": 0}, "on_each_pair's_order": {"agree": 1, "disagree": 0}}, "HSE06 against r²SCAN": {"on_each_member's_sign": {"agree": 2, "disagree": 0}, "on_each_pair's_order": {"agree": 1, "disagree": 0}, "mean_difference": 0.05, "mean_absolute_difference_as_percent_of_the_mean_size": 0.1, "mean_absolute_difference_in_changes_between_members_as_percent_of_their_mean_size": 1.9}, "PBEsol against r²SCAN": {"on_each_member's_sign": {"agree": 2, "disagree": 0}, "on_each_pair's_order": {"agree": 1, "disagree": 0}, "mean_difference": -1.35, "mean_absolute_difference_as_percent_of_the_mean_size": 2.1, "mean_absolute_difference_in_changes_between_members_as_percent_of_their_mean_size": 1.9}}}, {"quantity": "the guest's mean stiffness against being moved alone, as a change in per cent from that of the atom that it replaces", "methods_and_checks": ["Each value is from VASP's force constants in that method, our T-matrix for one defect, and phono3py's Boltzmann equation, with our own sum over the three lowest branches. HSE06 and PBEsol take part of their force constants from r²SCAN, so the three aren't independent. Scattering by free carriers is left out, and for dopants that give them the measured added resistivity is typically four times r²SCAN's. For other impurities r²SCAN's is typically off by a factor of 1.6, either way. Both missed our pass mark of 1.5."], "members": [{"member": "a charge of +2", "note": "It's at 6h (0.3303, 0.299, 0.25). In r²SCAN the guest has moved 1.2 Å off the site of the N that it replaces, so it isn't a plain substitution, and is more like an interstitial beside a vacancy. Our conductivity of pure β-Si3N4 is 1.5 to 2 times the measured one.", "r²SCAN": -58.0}, {"member": "a charge of 0", "note": "It's at 6h (0.3303, 0.299, 0.25). In r²SCAN the guest has moved 0.9 Å off the site of the N that it replaces, so it isn't a plain substitution. Our conductivity of pure β-Si3N4 is 1.5 to 2 times the measured one.", "r²SCAN": -21.0, "HSE06": -22.0, "PBEsol": -25.0}, {"member": "a charge of −2", "note": "It's at 6h (0.3303, 0.299, 0.25). In r²SCAN the guest has moved 1.0 Å off the site of the N that it replaces, so it isn't a plain substitution. Our conductivity of pure β-Si3N4 is 1.5 to 2 times the measured one.", "r²SCAN": -31.0, "HSE06": -32.0, "PBEsol": -35.0}], "agreement": {"margin": 2.0, "all methods": {"on_each_member's_sign": {"agree": 2, "disagree": 0}, "on_each_pair's_order": {"agree": 1, "disagree": 0}}, "HSE06 against r²SCAN": {"on_each_member's_sign": {"agree": 2, "disagree": 0}, "on_each_pair's_order": {"agree": 1, "disagree": 0}, "mean_difference": -1.0, "mean_absolute_difference_as_percent_of_the_mean_size": 3.8, "mean_absolute_difference_in_changes_between_members_as_percent_of_their_mean_size": 0.0}, "PBEsol against r²SCAN": {"on_each_member's_sign": {"agree": 2, "disagree": 0}, "on_each_pair's_order": {"agree": 1, "disagree": 0}, "mean_difference": -4.0, "mean_absolute_difference_as_percent_of_the_mean_size": 15.4, "mean_absolute_difference_in_changes_between_members_as_percent_of_their_mean_size": 0.0}}}]}